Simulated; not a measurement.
{"material": "amorphous SiO₂/largely crystalline HfO₂ with an oxide layer of 75% Al and 25% Gd", "family": "dipole layers between amorphous silica and largely crystalline hafnia", "design": {"dopant": "Al", "codopant": "Gd", "share": 25}, "added_cations_1e14_per_cm2": {"Al": 5.44, "Gd": 1.81}, "method": "Learned potentials made this structure. NEP89 quenched the two films, and PET-MAD relaxed them, and then, with every mass set to 25 u, melted the middle of the stack at 5000 K, held it at 3200 K for 4.5 ps, cooled it to 1400 K in 9 ps and then to 100 K, and relaxed it. r²SCAN in VASP at 420 eV (PAW, Γ point, dipole correction) then relaxed it for up to 12 steps, towards 0.12 eV/Å. Atoms tagged 0 stayed where the potentials put them, and those tagged 2 moved as one body. A threshold shift is the vacuum step of a blank, which is the same stack with a layer of HfO₂, less this stack's. The learned potential is poor for open 4f shells, so it melted Y in place of Gd, and only the DFT relaxation tells the two apart. There Gd is trivalent, with its 4f electrons held in the core, so their levels are left out of the gap. Our DFT code has no PAW file of Eu, Gd or Yb with 4f in the core, so VASP calculated these cells. The undoped ones are our DFT code's.", "check_against_measurements": "This method missed its check: for six elements, differences between mean shifts were 0.32 V off, where 0.25 was allowed and predicting no change gives 0.44. That supports a large change's direction, and not its size. The other quantities are unchecked. Measured with Al alone, in other stacks: +40 mV for each 10¹⁴/cm² (Suarez-Segovia et al., IEEE Electron Device Letters), and +0.12 V for 0.56 nm of its oxide (Zheng et al., IEEE Transactions on Electron Devices, 2022). Measured with Gd alone, in other stacks: about −0.35 V from a cap of unknown dose, though +0.11 V without the gate's silicon overlayer (Caraveo-Frescas et al., Applied Physics Letters, 2012).", "limits": "There is no silicon channel, gate metal or fixed charge, and the layer was put at the interface by hand. The potentials have no explicit long-range electrostatics. PET-MAD's energies favour large dipoles more than r²SCAN's do, so it probably exaggerates differences between layers. The slab's free faces can set its gap. The melt's height is fixed by an assumed volume for each oxide, which the added thickness mostly repeats.", "note": "This is one small glass. Its step scatters from glass to glass by 0.6 to 1.2 V, depending on the layer, so only the mean of many is a prediction. A state's shares are of its weight inside VASP's PAW spheres, and another division would give other shares.", "zero_of_the_shifts": "The blank only adds HfO₂ to HfO₂, which should shift nothing, yet its vacuum step lies 0.26 ± 0.05 V from that of the stack with no layer, for an unknown cause. So the zero of these shifts is unsure by about that much, and those from the blank were mostly more negative than the measured ones. This layer's mean shift is negative from the blank and positive from the stack with no layer, so the calculation doesn't show which way it moves a threshold.", "threshold_shift_of_all_cells_V": {"mean": -0.094, "standard_error": 0.076, "cells": 127, "mean_from_the_stack_with_no_layer": 0.171}, "r2SCAN": {"vacuum_step_hafnia_less_silica_eV": -1.097, "slab_gap_eV": 4.355, "highest_filled_state_shares": {"O": 0.91, "Si": 0.0, "Hf": 0.06, "Al": 0.0, "Gd": 0.03}, "lowest_empty_state_shares": {"O": 0.14, "Si": 0.0, "Hf": 0.85, "Al": 0.0, "Gd": 0.0}, "threshold_shift_V": -0.764, "largest_force_left_eV_per_angstrom": 0.177, "dopants": {"Al": {"effective_coordination_number": 4.06, "oxygen_bond_angstrom": 1.794, "share_of_its_oxygens_on_Si": 0.52, "share_of_its_oxygens_on_Hf": 0.43}, "Gd": {"effective_coordination_number": 4.28, "oxygen_bond_angstrom": 2.222, "share_of_its_oxygens_on_Si": 0.67, "share_of_its_oxygens_on_Hf": 0.22}}, "Si_O_Si_bridges": 40, "oxygens_on_one_Si": 16, "O_O_bonds": 0}, "structure_from_the_learned_potentials": {"cell_angstrom": [10.5, 10.5, 29.0], "elements": "O O O O Si O Si O O O O O Si O O Si Si Si O Si Si O O O Si O Si O O Si O O O Si O O O O O Si Si O O Si O O O O O Si Si O O O O O O Si Si O Si O O O Si Si O O Si O O Si O Hf Hf O O O O O O O O O O O O Hf O O Hf Hf O O O Hf Hf O O Hf O Hf Hf O Hf Hf Hf Hf O O Hf O Hf O O O O O O O O O O Hf O O O O Hf Hf Hf Hf O O O O Hf O Hf O O Hf O O Al Gd Al O Al O Gd O Al O O O O Al O O O O O Al", "tags": "01001111001000010100011011110001001000001110110010001011111100011010110121211222221112211222122211121112112111222212111121112122211212222221211111111111111111111111", "positions_angstrom": [[7.958, 3.794, 7.791], [6.141, 8.526, 10.17], [5.118, 6.359, 5.491], [9.864, 5.05, 6.24], [2.934, 9.577, 9.743], [0.766, 2.796, 9.95], [3.262, 4.381, 11.181], [2.366, 0.719, 20.054], [9.252, 0.925, 7.943], [0.346, 1.408, 5.81], [4.687, 3.827, 11.727], [6.62, 9.999, 7.805], [1.799, 3.466, 8.754], [5.679, 4.941, 7.58], [5.818, 0.955, 5.632], [0.199, 6.733, 12.11], [1.825, 1.175, 6.487], [6.852, 7.38, 11.127], [1.164, 7.209, 6.698], [4.845, 2.131, 6.183], [5.746, 4.946, 5.947], [6.46, 3.745, 9.871], [2.134, 6.351, 18.333], [1.703, 10.051, 6.493], [0.945, 1.231, 10.53], [6.103, 5.985, 11.372], [8.03, 2.826, 13.452], [7.186, 3.812, 12.458], [5.318, 7.782, 7.821], [0.31, 5.913, 7.272], [3.46, 8.271, 6.146], [2.145, 3.866, 12.172], [8.858, 8.914, 8.972], [5.643, 9.071, 8.754], [3.178, 8.64, 11.024], [2.117, 8.838, 8.572], [7.311, 4.863, 5.483], [4.976, 3.59, 5.431], [1.847, 2.175, 7.775], [2.095, 8.552, 6.973], [9.428, 7.509, 9.557], [1.693, 7.151, 12.676], [7.688, 0.507, 10.159], [9.296, 1.217, 6.313], [9.81, 7.514, 13.223], [3.102, 3.835, 9.616], [4.357, 10.012, 9.072], [9.771, 6.56, 8.298], [8.197, 6.9, 10.414], [6.4, 3.652, 8.264], [5.002, 7.804, 6.221], [8.697, 2.614, 5.737], [0.13, 7.514, 10.641], [8.28, 0.032, 5.764], [10.265, 0.227, 10.162], [1.465, 9.938, 13.914], [3.325, 6.001, 11.038], [8.926, 0.034, 9.262], [4.535, 0.276, 14.971], [10.365, 5.179, 11.967], [6.719, 10.214, 6.168], [3.318, 1.574, 5.909], [5.481, 2.404, 7.693], [0.956, 1.512, 12.102], [1.999, 9.643, 15.452], [8.514, 4.124, 6.295], [2.321, 0.518, 10.107], [6.064, 8.851, 5.543], [6.162, 4.354, 11.351], [6.866, 8.36, 12.433], [1.253, 4.799, 8.005], [3.154, 7.304, 11.991], [6.271, 2.509, 21.745], [8.617, 9.654, 19.227], [7.736, 2.507, 23.138], [7.756, 10.21, 17.47], [10.169, 4.301, 19.887], [1.018, 6.009, 21.748], [1.018, 9.514, 21.745], [1.021, 2.512, 21.755], [8.994, 9.522, 21.547], [3.782, 7.763, 23.504], [7.368, 2.568, 17.689], [7.566, 0.869, 19.622], [10.152, 5.983, 17.742], [6.588, 4.255, 23.567], [3.745, 9.524, 21.549], [1.185, 0.39, 18.471], [3.647, 1.585, 14.769], [3.78, 4.261, 23.515], [5.158, 7.758, 22.039], [7.741, 6.006, 23.137], [6.6, 8.322, 15.158], [1.343, 7.762, 23.557], [8.996, 2.51, 21.556], [5.152, 0.76, 22.037], [6.177, 4.256, 18.318], [5.467, 9.323, 18.224], [7.6, 7.672, 19.113], [10.402, 0.762, 22.04], [5.031, 0.894, 19.965], [8.841, 5.913, 19.319], [3.824, 9.716, 19.436], [6.594, 7.757, 23.563], [3.666, 5.85, 19.495], [6.0, 0.864, 18.004], [7.741, 9.511, 23.134], [3.493, 2.348, 19.38], [10.108, 0.852, 19.742], [2.475, 4.176, 19.549], [2.49, 6.009, 23.134], [6.268, 9.509, 21.749], [2.489, 2.511, 23.142], [9.028, 4.261, 23.511], [1.513, 0.354, 16.402], [1.336, 0.759, 23.566], [9.556, 10.208, 14.161], [5.223, 6.098, 18.096], [2.131, 9.007, 18.602], [7.6, 4.245, 19.775], [9.028, 0.759, 23.512], [10.17, 9.501, 17.945], [4.924, 4.256, 19.957], [1.033, 4.387, 18.1], [6.585, 0.76, 23.563], [9.808, 3.156, 17.619], [3.778, 0.762, 23.511], [1.34, 4.263, 23.569], [10.406, 7.762, 22.035], [8.77, 2.54, 19.412], [0.683, 7.713, 17.955], [10.404, 4.259, 22.043], [4.672, 7.723, 19.932], [8.995, 6.012, 21.551], [9.032, 7.763, 23.504], [3.748, 6.007, 21.551], [2.489, 9.514, 23.132], [3.745, 2.514, 21.557], [5.153, 4.256, 22.042], [10.153, 7.626, 19.784], [6.269, 6.005, 21.752], [2.213, 2.368, 15.924], [1.751, 2.332, 18.043], [3.73, 0.653, 17.952], [5.608, 8.299, 13.776], [7.633, 10.106, 15.33], [0.08, 8.738, 14.135], [0.767, 2.243, 14.701], [8.427, 3.645, 16.629], [7.761, 5.131, 17.372], [6.534, 0.118, 11.849], [5.183, 10.099, 13.605], [0.254, 0.98, 13.643], [3.599, 9.498, 15.508], [4.87, 2.796, 17.862], [5.771, 0.642, 15.947], [7.351, 1.331, 13.405], [0.444, 3.522, 12.156], [9.521, 2.662, 12.834], [8.114, 3.35, 14.973], [4.271, 7.437, 13.121], [1.001, 8.335, 15.753], [1.967, 4.267, 16.373], [5.922, 7.682, 18.573]]}, "structure_after_r2SCAN": {"cell_angstrom": [10.5, 10.5, 29.0], "elements": "O O O O Si O Si O O O O O Si O O Si Si Si O Si Si O O O Si O Si O O Si O O O Si O O O O O Si Si O O Si O O O O O Si Si O O O O O O Si Si O Si O O O Si Si O O Si O O Si O Hf Hf O O O O O O O O O O O O Hf O O Hf Hf O O O Hf Hf O O Hf O Hf Hf O Hf Hf Hf Hf O O Hf O Hf O O O O O O O O O O Hf O O O O Hf Hf Hf Hf O O O O Hf O Hf O O Hf O O Al Gd Al O Al O Gd O Al O O O O Al O O O O O Al", "tags": "01001111001000010100011011110001001000001110110010001011111100011010110121211222221112211222122211121112112111222212111121112122211212222221211111111111111111111111", "positions_angstrom": [[7.958, 3.794, 7.791], [6.139, 8.58, 10.182], [5.118, 6.359, 5.491], [9.864, 5.05, 6.24], [2.9, 9.624, 9.741], [0.734, 2.812, 9.835], [3.216, 4.476, 11.167], [2.09, 1.224, 19.756], [9.252, 0.925, 7.943], [0.346, 1.408, 5.81], [4.649, 3.927, 11.72], [6.62, 9.999, 7.805], [1.799, 3.466, 8.754], [5.679, 4.941, 7.58], [5.818, 0.955, 5.632], [0.145, 6.787, 12.228], [1.825, 1.175, 6.487], [6.82, 7.457, 11.184], [1.164, 7.209, 6.698], [4.845, 2.131, 6.183], [5.746, 4.946, 5.947], [6.41, 3.77, 9.862], [1.846, 6.828, 18.061], [1.703, 10.051, 6.493], [0.912, 1.342, 10.531], [6.028, 6.078, 11.316], [7.881, 2.829, 13.271], [7.208, 3.986, 12.359], [5.318, 7.782, 7.821], [0.31, 5.913, 7.272], [3.46, 8.271, 6.146], [2.112, 4.019, 12.178], [8.858, 8.914, 8.972], [5.643, 9.071, 8.754], [3.15, 8.722, 11.05], [2.117, 8.838, 8.572], [7.311, 4.863, 5.483], [4.976, 3.59, 5.431], [1.847, 2.175, 7.775], [2.095, 8.552, 6.973], [9.416, 7.494, 9.576], [1.645, 7.25, 12.725], [7.654, 0.502, 10.13], [9.296, 1.217, 6.313], [9.712, 7.752, 13.15], [3.093, 3.875, 9.624], [4.357, 10.012, 9.072], [9.771, 6.56, 8.298], [8.17, 6.975, 10.479], [6.4, 3.652, 8.264], [5.002, 7.804, 6.221], [8.697, 2.614, 5.737], [0.118, 7.365, 10.66], [8.28, 0.032, 5.764], [10.245, 0.276, 10.214], [1.279, 10.2, 13.762], [3.269, 6.101, 11.012], [8.935, 0.043, 9.278], [4.307, 0.547, 14.797], [10.311, 5.238, 12.434], [6.719, 10.214, 6.168], [3.318, 1.574, 5.909], [5.481, 2.404, 7.693], [0.974, 1.67, 12.082], [1.77, 10.021, 15.319], [8.514, 4.124, 6.295], [2.285, 0.564, 10.1], [6.064, 8.851, 5.543], [6.109, 4.455, 11.303], [6.738, 8.45, 12.486], [1.253, 4.799, 8.005], [3.088, 7.372, 12.006], [5.986, 3.033, 21.43], [8.331, 10.174, 18.976], [7.451, 3.031, 22.823], [7.497, 10.743, 17.247], [9.895, 4.814, 19.604], [0.733, 6.534, 21.434], [0.733, 10.038, 21.43], [0.736, 3.036, 21.44], [8.709, 10.046, 21.232], [3.497, 8.287, 23.189], [7.056, 3.021, 17.492], [7.281, 1.366, 19.403], [9.84, 6.479, 17.5], [6.303, 4.779, 23.252], [3.46, 10.048, 21.234], [0.88, 0.886, 18.212], [3.408, 1.838, 14.517], [3.495, 4.785, 23.2], [4.873, 8.282, 21.724], [7.456, 6.53, 22.822], [6.322, 8.58, 15.287], [1.058, 8.286, 23.242], [8.711, 3.034, 21.241], [4.867, 1.284, 21.722], [5.879, 4.777, 17.922], [5.186, 9.866, 17.96], [7.324, 8.174, 18.791], [10.117, 1.286, 21.725], [4.726, 1.423, 19.645], [8.58, 6.445, 19.095], [3.533, 10.23, 19.134], [6.308, 8.281, 23.248], [3.41, 6.352, 19.189], [5.734, 1.372, 17.741], [7.456, 10.035, 22.819], [3.198, 2.869, 19.09], [9.82, 1.383, 19.464], [2.199, 4.679, 19.226], [2.205, 6.534, 22.819], [5.983, 10.033, 21.434], [2.204, 3.035, 22.828], [8.743, 4.785, 23.196], [1.205, 0.818, 16.12], [1.052, 1.283, 23.251], [9.39, 10.477, 14.108], [4.937, 6.618, 17.781], [1.855, 9.514, 18.319], [7.324, 4.824, 19.382], [8.742, 1.283, 23.197], [9.893, 9.978, 17.722], [4.654, 4.768, 19.634], [0.75, 4.87, 17.794], [6.3, 1.284, 23.248], [9.503, 3.648, 17.372], [3.494, 1.286, 23.196], [1.055, 4.787, 23.254], [10.12, 8.286, 21.72], [8.464, 3.051, 19.142], [0.41, 8.191, 17.746], [10.119, 4.783, 21.728], [4.391, 8.238, 19.604], [8.71, 6.536, 21.236], [8.748, 8.287, 23.19], [3.463, 6.531, 21.236], [2.204, 10.038, 22.818], [3.46, 3.038, 21.242], [4.868, 4.78, 21.727], [9.878, 8.126, 19.551], [5.984, 6.529, 21.437], [2.131, 2.758, 15.767], [1.431, 2.812, 17.781], [3.391, 1.191, 17.619], [5.464, 8.424, 13.814], [7.379, 10.431, 15.122], [-0.101, 9.023, 14.03], [0.736, 2.73, 14.36], [8.116, 3.979, 16.336], [7.363, 5.494, 16.802], [6.182, 0.198, 11.593], [4.996, 10.213, 13.544], [0.059, 1.238, 13.54], [3.356, 9.842, 15.448], [4.525, 3.327, 17.506], [5.528, 1.05, 15.725], [7.063, 1.422, 13.122], [0.501, 3.62, 12.691], [9.4, 2.574, 12.779], [7.909, 3.244, 14.821], [4.202, 7.486, 13.143], [0.783, 8.715, 15.654], [1.76, 4.658, 16.11], [5.652, 8.207, 18.194]]}, "run_times": ["melt and quench of 2 cells with the learned potential PET-MAD, 64 runs (164 atoms): 2,095 to 5,584 s each on 4 vCPUs (AMD EPYC, Intel Xeon).", "r²SCAN relaxation in VASP, 128 runs (164 atoms): 663 to 18,390 s each on 16 vCPUs (AMD EPYC, Intel Xeon).", "HSE06 single point in VASP, 4 runs (164 atoms): 1,049 to 1,639 s each on 16 vCPUs (AMD EPYC, Intel Xeon)."]}